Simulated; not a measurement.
{"formula": "RbZn4P3", "space_group": "P4/mmm", "property": "phonon spectrum", "method": {"name": "harmonic phonons by finite displacements in r²SCAN", "program": "The DFT code for the forces and phonopy 4.13 for the interpolation, with our own scripts for the force constants and sums", "known_error": "In our tests of r²SCAN on insulators without moments, the highest optical frequency at Γ, without any longitudinal shift, was typically 1.3% from the measured one (91 crystals) and the entropy at 298 K 1.2% (62), with nine in ten within about 6 and 4%, but one soft polar mode was 30% too low."}, "notes": ["The force constants are from frozen waves at 7 distinct wavevectors, on a superlattice that is at least 11 Å across.", "The LO–TO splitting is from Born charges and ε∞ found by perturbation theory with r²SCAN.", "The sums over the modes are given whether or not the crystal survives to each temperature, and leave out anharmonicity and thermal expansion.", "An instability between the calculated wavevectors could be missed, as could a weak one to a uniform strain.", "The Debye temperature is that of a Debye spectrum with the same mean frequency, and can lie far from the usual one, which rests on the sound waves.", "The dispersion's lines are in the reciprocal axes of the conventional cell, and run from Γ up to the wave that doubles the primitive cell. A point with * is interpolated, which is least sure for the lowest branches, and can make a real mode imaginary. At ζ = 0 the longitudinal modes have their shift for that direction."], "caution": "The crystal's structure or ground state is in some doubt; see the notes after the results.", "values": {"has_imaginary_modes": false, "highest_frequency_cm-1": 326, "optical_frequencies_at_gamma_cm-1": [55, 55, 66, 66, 80, 90, 90, 97, 127, 127, 130, 131, 147, 147, 277, 277, 279, 279, 291, 310, 320], "frequencies_at_zone_boundary_cm-1": {"Z": [25, 25, 43, 43, 47, 71, 71, 80, 88, 88, 97, 127, 127, 130, 137, 146, 146, 277, 277, 279, 279, 310, 318, 319], "M": [42, 61, 70, 70, 76, 76, 80, 81, 81, 125, 133, 142, 142, 181, 189, 248, 248, 257, 300, 300, 300, 300, 304, 309], "A": [42, 62, 70, 70, 76, 76, 80, 81, 81, 126, 133, 142, 142, 180, 188, 248, 248, 258, 300, 300, 300, 300, 305, 308], "X": [49, 53, 59, 64, 64, 81, 88, 92, 92, 110, 111, 121, 148, 149, 158, 168, 241, 271, 273, 275, 301, 310, 312, 314], "R": [49, 56, 64, 64, 65, 75, 81, 91, 92, 111, 115, 121, 147, 148, 158, 170, 245, 267, 273, 275, 305, 308, 311, 314]}, "dispersion_cm-1": {"(ζ, 0, 0)": {"ζ = 0": [0, 0, 0, 55, 56, 66, 66, 80, 90, 90, 97, 127, 127, 130, 131, 147, 208, 277, 279, 279, 291, 310, 316, 320], "ζ = 1/8*": [17, 27, 45, 56, 61, 66, 70, 87, 94, 95, 107, 126, 127, 130, 133, 153, 220, 264, 278, 279, 302, 311, 312, 323], "ζ = 1/4*": [39, 45, 60, 66, 66, 69, 74, 90, 100, 102, 117, 125, 126, 138, 147, 161, 245, 248, 278, 280, 303, 307, 317, 324], "ζ = 3/8*": [49, 53, 62, 65, 65, 71, 85, 90, 99, 108, 113, 122, 140, 147, 161, 161, 241, 264, 275, 277, 302, 305, 317, 320], "ζ = 1/2": [49, 53, 59, 64, 64, 81, 88, 92, 92, 110, 111, 121, 148, 149, 158, 168, 241, 271, 273, 275, 301, 310, 312, 314]}, "(ζ, ζ, 0)": {"ζ = 0": [0, 0, 0, 55, 56, 66, 66, 80, 90, 90, 97, 127, 127, 130, 131, 147, 208, 277, 279, 279, 291, 310, 316, 320], "ζ = 1/8*": [25, 40, 56, 61, 67, 69, 75, 90, 90, 102, 114, 125, 127, 132, 133, 177, 218, 254, 282, 283, 304, 308, 312, 324], "ζ = 1/4*": [56, 60, 65, 68, 69, 74, 84, 94, 100, 114, 130, 133, 137, 139, 149, 224, 234, 236, 292, 294, 298, 298, 320, 325], "ζ = 3/8*": [55, 63, 67, 72, 73, 78, 79, 82, 88, 127, 131, 140, 142, 166, 176, 245, 246, 246, 290, 297, 298, 301, 317, 317], "ζ = 1/2": [42, 61, 70, 70, 76, 76, 80, 81, 81, 125, 133, 142, 142, 181, 189, 248, 248, 257, 300, 300, 300, 300, 304, 309]}, "(0, 0, ζ)": {"ζ = 0": [0, 0, 0, 55, 55, 66, 66, 90, 90, 97, 101, 127, 127, 130, 131, 147, 147, 277, 277, 279, 279, 310, 317, 320], "ζ = 1/8*": [8, 8, 15, 54, 54, 67, 67, 89, 89, 97, 98, 127, 127, 130, 132, 147, 147, 277, 277, 279, 279, 310, 317, 320], "ζ = 1/4*": [16, 16, 30, 50, 50, 69, 69, 89, 89, 92, 97, 127, 127, 130, 134, 147, 147, 277, 277, 279, 279, 310, 318, 320], "ζ = 3/8*": [22, 22, 42, 45, 45, 70, 70, 84, 89, 89, 97, 127, 127, 130, 136, 146, 146, 277, 277, 279, 279, 310, 318, 320], "ζ = 1/2": [25, 25, 43, 43, 47, 71, 71, 80, 88, 88, 97, 127, 127, 130, 137, 146, 146, 277, 277, 279, 279, 310, 318, 319]}}, "density_of_states": {"bin_width_cm-1": 20, "percent_of_modes": [0, 1, 8, 17, 11, 7, 10, 7, 3, 1, 1, 2, 6, 4, 7, 13, 2]}, "mean_frequency_cm-1": 164, "mean_frequency_by_element_cm-1": {"Rb": 66, "Zn": 126, "P": 248}, "debye_temperature_of_the_mean_frequency_K": 315, "widest_gap_cm-1": 0, "zero_point_energy_meV_per_atom": 30.5, "vibrational_free_energy_meV_per_atom": {"50 K": 30, "100 K": 25, "200 K": 3, "298 K": -30, "600 K": -172, "1000 K": -420}, "vibrational_entropy_J_per_K_mol_atoms": {"50 K": 5.2, "100 K": 13.9, "200 K": 27.2, "298 K": 36.2, "600 K": 53.0, "1000 K": 65.6}, "isochoric_heat_capacity_J_per_K_mol_atoms": {"50 K": 9.0, "100 K": 16.1, "200 K": 21.7, "298 K": 23.3, "600 K": 24.5, "1000 K": 24.8}, "isochoric_specific_heat_at_298_K_J_per_g_K": 0.424, "mean_on_site_force_constant_N_per_m": {"Rb": 23, "Zn": 78, "P": 123}, "rms_displacement_along_one_axis_at_298_K_Å": {"Rb": 0.152, "Zn": 0.12, "P": 0.101}, "rms_displacement_along_one_axis_at_0_K_Å": {"Rb": 0.056, "Zn": 0.051, "P": 0.052}, "rms_displacement_by_axis_at_298_K_Å": {"Rb": {"c": 0.154, "perpendicular to c": 0.151}, "Zn": {"c": 0.137, "perpendicular to c": 0.111}, "P": {"c": 0.106, "perpendicular to c": 0.099}}}, "structure": {"cell": {"a": 4.033, "c": 10.14}, "sites": [["Rb", "1a", 0, 0, 0], ["Zn", "4i", 0, 0.5, 0.3444], ["P", "1b", 0, 0, 0.5], ["P", "2h", 0.5, 0.5, 0.2175]], "relaxed_in": "r²SCAN", "starting_structure": "a measured one from the Crystallography Open Database"}, "ground_state": {"method": "r²SCAN", "program": "dft", "energy_above_hull_meV_per_atom": 0, "magnetic_order": "none"}, "notes_on_the_results": {"notes": ["The optical frequencies at Γ are without the shift of the longitudinal modes, which takes none above the highest.", "The zone's boundary is listed only where a wave doubles the cell. The softest mode there has 76% of its kinetic energy on Zn and 24% on P, and moves the atoms mostly perpendicular to c.", "The spectrum has no gap wider than 6 cm⁻¹.", "The remaining notes are on the crystal's structure and ground state.", "Learned potentials relaxed some other structures of this formula and put them higher, and DFT didn't calculate them, so one may still be lower.", "In r²SCAN, a gap as narrow as this crystal's is often half the real one, or less."]}, "run_times": {"this_property": ["r²SCAN single point (8 atoms, 400 k-points): 12 s on 4 vCPUs (AMD EPYC).", "r²SCAN single point, 32 runs: from 11 s (8 atoms, 400 k-points) to 1.7 min (32 atoms, 100 k-points) on 16 vCPUs (AMD EPYC), summing to 16 min.", "r²SCAN DFPT permittivity and Born charges with their ground state (8 atoms, 256 k-points, further k-points of its own for the field's response): 38 s on 16 vCPUs (AMD EPYC).", "phonopy, phonon spectrum and thermal properties from given force constants (8 atoms): 2 s on 4 vCPUs (AMD EPYC).", "phonopy, phonon density of states from given force constants (8 atoms): 2 s on 4 vCPUs (AMD EPYC).", "phonopy, phonon dispersion from given force constants (8 atoms): 2 s on 4 vCPUs (AMD EPYC).", "Together these used 4.5 vCPU-hours."]}}